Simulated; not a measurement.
{"formula": "La2NTeF", "space_group": "I-4m2", "property": "Bader charges", "method": {"name": "r²SCAN, with Bader's analysis of the density", "program": "our DFT code", "known_error": "In our tests on over 100 crystals, our DFT code's and VASP's mean charges of an element differed by 0.01 e in the median, and by about 0.3 e at most, in perchlorates, where our DFT code's match a calculation with all the electrons."}, "notes": ["A Bader charge is not an oxidation state: in a salt it's usually smaller, and in an alloy it also counts how the atoms share the space.", "Our own script averages the atoms' charges, and gives any maximum of the density on a bond between two like atoms of a non-metal or metalloid to those atoms.", "The values leave out spin–orbit coupling.", "The remaining notes are on the crystal's structure and ground state.", "The gap in r²SCAN is typically 20 to 30% too narrow, by our tests.", "With spin–orbit coupling a gap in r²SCAN is usually too narrow, so it needn't be nearer the real one than the gap without."], "structure": {"cell": {"a": 4.139, "c": 13.339}, "sites": [["La", "4e", 0, 0, 0.3449], ["N", "2c", 0, 0.5, 0.25], ["Te", "2a", 0, 0, 0], ["F", "2d", 0, 0.5, 0.75]], "relaxed_in": "r²SCAN", "starting_structure": "a calculated one from the Alexandria database"}, "values": {"mean_charges_e": {"La": 1.93, "N": -1.7, "Te": -1.33, "F": -0.82}, "mean_basin_volumes_Å3": {"La": 21.0, "N": 17.0, "Te": 43.7, "F": 11.6}}, "ground_state": {"method": "r²SCAN", "program": "our DFT code", "energy_above_hull_meV_per_atom": 79, "magnetic_order": "none"}, "notes_on_the_results": {"notes": ["The remaining notes are on the crystal's structure and ground state.", "The crystal lies 79 meV per atom above another structure of this formula, one from our own calculations in space group Cmme."]}, "run_times": {"this_property": ["Our DFT code, r²SCAN single point with Bader charges (5 atoms, 400 k-points): 11 s on 4 vCPUs (AMD EPYC)."]}}